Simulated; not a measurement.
{"formula": "VMo2S4", "space_group": "C2/m", "property": "surface energy and work function", "of": {"face": "(2 0 -1)", "termination": "S, with S at 0.36 Å and Mo at 0.52 Å beneath it as cut"}, "method": {"name": "r²SCAN on a slab", "program": "dft", "known_error": "In our r²SCAN tests on four faces of Fe and Ni, work functions were 0.25 to 1.0 eV too low, and Fe's mean surface energy matched measurement; other magnets' are untested."}, "notes": ["Those differ slightly, which adds to the error of any difference between the runs, and can by itself fail a check.", "The slab was started in the crystal's magnetic order, and no other was tried at the face.", "The surface stress is rough: in our test on one face of a metal, it went from 0.8 to 1.9 N/m with the mesh and the thickness.", "The moments are sizes, for each element's outermost atoms, however deep those lie. Each is within a sphere whose radius is about 0.4 of its atom's shortest bond, so a change in that bond at the face changes the value by that alone.", "The cut breaks 9.0 Mo–S (2.61 Å) bonds per nm², for the two new faces together.", "The slab is bare and stoichiometric. A learned potential (PET-OMat) chose its cut and starting positions, from which r²SCAN relaxed it. A reconstruction may have been missed, and no other thickness was tried.", "The remaining notes are on the crystal's structure and ground state.", "r²SCAN can choose the wrong magnetic order, or give one to a crystal that really has none."], "caution": "Some of these results are doubtful; see the notes after them.", "structure": {"cell": {"a": 13.027, "b": 3.256, "c": 5.961, "beta": 113.74}, "sites": [["V", "2a", 0, 0, 0], ["Mo", "4i", 0.2571, 0, 0.3153], ["S", "4i", 0.1087, 0, 0.4484], ["S", "4i", 0.3616, 0, 0.0229]], "relaxed_in": "r²SCAN", "starting_structure": "a measured one from the Crystallography Open Database", "slab": {"atoms": 28, "thickness_A": 10.4, "surface_cell": {"a": 6.51, "b": 7.03, "gamma": 76.5}}}, "values": {"surface_energy_J_per_m2": 0.48, "work_function_eV": null, "tensile_surface_stress_averaged_over_directions_N_per_m": 1.0, "outer_atoms_move_out_from_slab_middle_A": {"S": 0.03}, "moment_within_spheres_of_topmost_atoms_μB": {"Mo": 0.39, "V": 2.12}, "their_moment_within_spheres_in_the_crystal_μB": {"Mo": 0.4, "V": 2.12}}, "ground_state": {"method": "r²SCAN", "program": "dft", "energy_above_hull_meV_per_atom": 21, "magnetic_order": "antiferromagnetic"}, "notes_on_the_results": {"notes": ["The crystal has next to no gap, but the slab has one of 0.29 eV, and its Fermi level is taken at the middle of that. So its levels are unreliable, and aren't given as values.", "The remaining notes are on the crystal's structure and ground state.", "In its magnetic order, a distortion strains the crystal by up to 0.2%, which is averaged out in the structure that is given.", "Calculated moments can open a gap as narrow as this crystal's in one that is really a metal, as r²SCAN's do in TaSe₂, though a real gap may also be wider."]}, "run_times": {"this_property": ["The learned potential PET-OMat, first guess at the structure, which DFT may not use (14 atoms): 7 s on 4 vCPUs (AMD EPYC).", "The learned potential PET-OMat, screening and relaxations of candidate slabs, 4 runs: from 68 s (at most 96 atoms, 1 face) to 3.4 min (at most 96 atoms, 14 faces) on 16 vCPUs (AMD EPYC), summing to 7.7 min.", "r²SCAN relaxation in a fixed cell, 6 runs (spin-polarised, cell with vacuum): from 49 s (28 atoms, 36 k-points, 6 steps) to 4.2 min (28 atoms, 42 k-points, 6 steps) on 16 vCPUs (AMD EPYC), summing to 15 min.", "r²SCAN single point, 8 runs (spin-polarised): from 59 s (14 atoms, 972 k-points) to 5.2 min (28 atoms, 90 k-points, cell with vacuum) on 16 vCPUs (AMD EPYC), summing to 17 min.", "r²SCAN single point with band energies, 2 runs (28 atoms, bands at 20 k-points, spin-polarised, cell with vacuum): 71 s (72 k-points) and 2.1 min (81 k-points) on 16 vCPUs (AMD EPYC).", "r²SCAN single point, 2 runs (spin-polarised, cell with vacuum): 5.2 min (28 atoms, 81 k-points) and 21 min (56 atoms, 45 k-points) on 16 vCPUs (AMD EPYC).", "r²SCAN single point with band energies (56 atoms, 45 k-points, bands at 17 k-points, spin-polarised, cell with vacuum): 22 min on 16 vCPUs (AMD EPYC).", "Together these used 24 vCPU-hours.", "These runs were for 6 cuts of its faces together."]}}